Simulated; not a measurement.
{"formula": "Na2H2P2O6·6H2O", "space_group": "C2/c", "property": "refractive index and optical absorption", "method": {"name": "r²SCAN+rVV10 by independent particles, moved to HSE06's gap, without excitons, local fields, phonons or spin–orbit coupling", "program": "dft", "known_error": "In our tests on 54 crystals with direct gaps over 1.2 eV, it missed the refractive index measured below the gap by 3% on average, while Abbe numbers were about a quarter too high, and absorption near the edge was often only half the measured."}, "notes": ["Local fields would lower the index and the absorption most for light polarised perpendicular to its layers. In our tests on four layered semiconductors, that index less the one within the layers was 0.2 to 0.6 too high, so a large birefringence may be half the real one, and a small one many times too small or of the wrong sign.", "The onsets share the error of HSE06's gap. In our tests on 19 crystals other than halides to which it gave over 6 eV, HSE06 missed the measured gap, mostly an edge of absorption, by 0.65 eV on average, and was usually too narrow.", "The remaining notes are on the crystal's structure and ground state.", "The gap in r²SCAN+rVV10 is typically 20 to 30% too narrow, by our tests."], "values": {"refractive_index_at_long_wavelengths": 1.52, "electronic_permittivity": 2.31, "refractive_index_at_589_nm": 1.53, "refractive_index_at_589_nm_by_polarisation": {"at 19° from c": 1.52, "along b": 1.53, "at 44° from a": 1.54}, "birefringence_at_long_wavelengths": 0.016, "birefringence_at_589_nm": 0.016, "abbe_number": 69, "onset_of_direct_absorption_at_1_per_μm_eV": 7.18, "onset_above_band_gap_eV": 0.35, "onset_of_direct_absorption_at_10_per_μm_eV": 7.83, "direct_absorption_at_589_nm_per_μm": 0, "efficiency_of_an_ideal_solar_cell_0.5_μm_thick_by_direct_absorption_percent": 0.0}, "measured": ["Measured on Na2H2P2O6(H2O)6 (phase not stated): refractive index 1.4883 (single crystal, at 535 nm, least principal value).", "Measured on Na2H2P2O6(H2O)6 (phase not stated): refractive index 1.5006 (single crystal, at 671 nm, greatest principal value).", "Measured on Na2H2P2O6(H2O)6 (phase not stated): refractive index 1.4861 (single crystal, at 671 nm, middle principal value).", "Measured on Na2H2P2O6(H2O)6 (phase not stated): refractive index 1.4897 (single crystal, at 589 nm, middle principal value).", "Measured on Na2H2P2O6(H2O)6 (phase not stated): refractive index 1.5041 (single crystal, at 589 nm, greatest principal value)."], "structure": {"cell": {"a": 13.874, "b": 6.867, "c": 12.39, "beta": 115.31}, "sites": [["Na", "8f", 0.2389, 0.1174, 0.2367], ["H", "8f", 0.0076, 0.0206, 0.8886], ["H", "8f", 0.0281, 0.321, 0.6405], ["H", "8f", 0.0615, 0.1567, 1.0005], ["H", "8f", 0.1684, 0.223, 0.5456], ["H", "8f", 0.1744, 0.1321, 0.8981], ["H", "8f", 0.2064, 0.4284, 0.0499], ["H", "8f", 0.2197, 0.3718, 0.4046], ["P", "8f", 0.002, 0.3707, 0.1625], ["O", "8f", 0.0458, 0.1459, 0.9157], ["O", "8f", 0.0599, 0.1927, 0.1485], ["O", "8f", 0.0731, 0.4436, 0.6718], ["O", "8f", 0.11, 0.4007, 0.4329], ["O", "8f", 0.2175, 0.1438, 0.612], ["O", "8f", 0.2357, 0.1247, 0.8791]], "relaxed_in": "r²SCAN+rVV10", "starting_structure": "a measured one from the Crystallography Open Database"}, "ground_state": {"method": "r²SCAN+rVV10", "program": "dft", "energy_above_hull_meV_per_atom": 22, "magnetic_order": "none"}, "notes_on_the_results": {"notes": ["Every transition is moved up by 1.12 eV, which makes the least direct gap 6.84 eV, as in HSE06. That is also its band gap, to within 0.02 eV.", "The transition across r²SCAN+rVV10's least direct gap, at Γ, is forbidden or nearly so: its Kane energy 2|p|²/m is under 0.01 eV. The first transition at that point whose mean Kane energy is 1 eV or more lies 0.88 eV higher.", "Direct absorption that is under 1 per μm, but can still matter in a thick piece, begins at the least direct gap of 6.84 eV.", "Some polarisation reaches 1 per μm at 7.15 eV, and at 7.46 eV all of them do, a spread of 0.31 eV. The first polarisation lies at 4° from c and the last perpendicular to the bc plane, 87° apart.", "Up to 14 eV, the mean ε₂, smoothed, has peaks of 1.9 at 9.1 eV, 1.5 at 10.4 eV and 2.2 at 11.5 eV.", "The remaining notes are on the crystal's structure and ground state.", "Its volume ends 5% smaller than in the measured structure from which it began. The calculation leaves out thermal and zero-point expansion."]}, "run_times": {"this_property": ["HSE06 single point with band energies (60 atoms, 15 k-points, bands at 6 k-points): 46 s on 16 vCPUs (AMD EPYC).", "r²SCAN+rVV10 single point with independent-particle optics, 2 runs (60 atoms, 32 k-points): 29 s (1 k-point for the optics, 100 empty bands) and 10 min (144 empty bands) on 16 vCPUs (AMD EPYC).", "Together these used 3.1 vCPU-hours."]}}